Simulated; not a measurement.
{"formula": "Cs2K2CdSb2", "space_group": "R-3m", "property": "spin–orbit splittings at the band edges", "method": {"name": "r²SCAN with spin–orbit coupling", "program": "dft", "known_error": "In our tests on 11 semiconductors with no atom heavier than tellurium, r²SCAN's split-off energies were typically 5% under the measured ones (in Carrier and Wei, arXiv:cond-mat/0403409), while its gaps are usually too narrow, and its spin splittings have had only one test against measurement (Sakano et al., arXiv:1205.3005)."}, "notes": ["The bands, and so the gap, were made self-consistent with spin–orbit coupling, with no atom moved.", "The crystal has an inversion, which with time reversal keeps every level twofold, so no band's spins are split.", "The remaining notes are on the crystal's structure and ground state.", "Without spin–orbit coupling, a narrow gap in r²SCAN+rVV10 of a compound of Sb, Te, Hg or Tl can be too wide as well as too narrow."], "values": {"r²SCAN_gap_without_the_coupling_eV": 1.09, "r²SCAN_gap_with_the_coupling_eV": 1.06, "valence_top_at": "Γ", "conduction_bottom_at": "Γ", "valence_spin_splitting_meV": 0, "valence_spin_splitting_coefficient_α_eV_Å": 0, "conduction_spin_splitting_meV": 0, "conduction_spin_splitting_coefficient_α_eV_Å": 0}, "structure": {"cell": {"a": 6.138, "c": 31.842}, "sites": [["Cs", "6c", 0, 0, 0.2046], ["K", "6c", 0, 0, 0.3827], ["Cd", "3a", 0, 0, 0], ["Sb", "6c", 0, 0, 0.0831]], "relaxed_in": "r²SCAN+rVV10", "starting_structure": "a calculated one from the Open Quantum Materials Database"}, "ground_state": {"method": "r²SCAN+rVV10", "program": "dft", "energy_above_hull_meV_per_atom": 32, "magnetic_order": "none"}, "notes_on_the_results": {"notes": ["Without the coupling, neither edge is a threefold level that lies clear of the other bands, so no split-off energy is given."]}, "run_times": {"this_property": ["r²SCAN single point, 2 runs (7 atoms): 6 s (32 k-points) and 14 s (108 k-points) on 4 vCPUs.", "r²SCAN single point with band energies, 2 runs (7 atoms, 32 k-points): 14 s (bands at 19 k-points) and 20 s (bands at 40 k-points) on 4 vCPUs (Intel Xeon).", "r²SCAN+SOC single point with band energies (7 atoms, 32 k-points, with a search for the band edges over many further k-points): 9 s on 16 vCPUs (Intel Xeon).", "Together these used 6.0 vCPU-minutes."]}}